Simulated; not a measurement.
{"formula": "AuSc6Se3S2", "space_group": "C2/m", "property": "electric field gradients and quadrupole couplings", "method": {"name": "r²SCAN", "program": "dft", "known_error": "These runs use's own PAW data, which differ from the ground state's."}, "notes": ["The gradients are for atoms at rest. Vzz is the tensor's principal value of largest size. A coupling is the size of eQVzz/h, for the isotope's tabulated quadrupole moment Q (Stone, IAEA, INDC(NDS)-0833, 2021). A site's number counts its element's sites in the structure's order.", "Spin–orbit coupling is left out, which can move the gradients at and beside Au. In our tests it moved some heavy elements' by next to nothing, and Bi's in Bi₂Se₃ by over half."], "caution": "Some of these results are doubtful; see the notes after them.", "values": {"sites": {"Au": {"Vzz_1e21_V_per_m2": 3.89, "asymmetry": 0.45, "Vzz_axis": "along c", "isotope": "197Au", "quadrupole_coupling_size_MHz": 51.4, "highest_NQR_line_MHz": 26.6}, "Sc1": {"Vzz_1e21_V_per_m2": -2.45, "asymmetry": 0.06, "isotope": "45Sc", "quadrupole_coupling_size_MHz": 13.0, "highest_NQR_line_MHz": 2.79}, "Sc2": {"Vzz_1e21_V_per_m2": -2.55, "asymmetry": 0.05, "isotope": "45Sc", "quadrupole_coupling_size_MHz": 13.6, "highest_NQR_line_MHz": 2.9}, "Se1": {"Vzz_1e21_V_per_m2": -2.3, "asymmetry": 0.43}, "Se2": {"Vzz_1e21_V_per_m2": 1.52, "asymmetry": 0.2}, "S": {"Vzz_1e21_V_per_m2": 0.4, "asymmetry": 0.39, "isotope": "33S", "quadrupole_coupling_size_MHz": 0.666, "highest_NQR_line_MHz": 0.341}}}, "structure": {"cell": {"a": 6.618, "b": 11.452, "c": 6.626, "beta": 109.33}, "sites": [["Au", "2a", 0, 0, 0], ["Sc", "4i", 0.261, 0, 0.7644], ["Sc", "8j", 0.2516, 0.33, 0.7629], ["Se", "2d", 0, 0.5, 0.5], ["Se", "4h", 0, 0.1664, 0.5], ["S", "4g", 0, 0.3338, 0]], "relaxed_in": "r²SCAN", "starting_structure": "a calculated one from the Alexandria database"}, "ground_state": {"method": "r²SCAN", "program": "dft", "energy_above_hull_meV_per_atom": 46, "magnetic_order": "none"}, "notes_on_the_results": {"notes": ["At Au, a coarser mesh of k-points changes the gradient by 11%.", "By Löwdin's projections in the DFT code, Au's d orbitals hold 9.52 electrons, and dxy + dx²−y² − (dxz + dyz)/2 − dz² is −0.01, with z along the axis of Vzz. These counts move charge from anions to cations, so they compare only between sites with like neighbours, and to about 0.03 electron. A positive imbalance makes Vzz more positive, but uneven p orbitals, which aren't counted, often outweigh it.", "The gradient at Au is less sure than the known error says. Those of linear gold(I) were 11 to 38% too small, and those of square-planar gold(III) up to 1.9 mm/s off, most of all where the measured one is near zero.", "At Sc1, Sc2, Se1, Se2 and S, a coarser mesh of k-points may change the gradient by up to a quarter, or by 0.04 × 10²¹ V/m² where it is small."]}, "run_times": {"this_property": ["r²SCAN single point with electric field gradients (12 atoms, 768 k-points): 3.3 min on 4 vCPUs (Intel Xeon).", "r²SCAN single point with electric field gradients on a coarser k-mesh as a check (12 atoms, 448 k-points): 1.8 min on 4 vCPUs (Intel Xeon).", "r²SCAN single point (12 atoms, 448 k-points): 28 s on 16 vCPUs (AMD EPYC).", "Together these used 28 vCPU-minutes."]}}